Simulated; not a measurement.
{"formula": "SrPd2Sb2", "space_group": "P4/nmm", "property": "surface energy and work function", "of": {"face": "(1 0 1)", "termination": "Sr, with PdSb at 1.11 Å beneath it as cut"}, "method": {"name": "r²SCAN on a slab", "program": "dft", "known_error": "In our r²SCAN tests, work functions were 0.2 eV too low on average and up to 0.7 (37 faces of 16 crystals), and five elements' mean surface energies within 21% of measurement; compounds' are untested."}, "notes": ["The surface stress is rough: in our test on one face of a metal, it went from 0.8 to 1.9 N/m with the mesh and the thickness.", "The cut shares one plane's atoms unevenly between the two sides, and a face that ends in a whole plane can have very different values.", "The cut breaks 18.3 Sr–Pd (3.49 to 3.59 Å), 11.0 Sr–Sb (3.52 to 3.64 Å), 7.3 Pd–Sb (2.70 to 2.71 Å) and 3.7 Pd–Pd (3.30 Å) bonds per nm², for the two new faces together.", "The slab is bare and stoichiometric. A learned potential (PET-OMat) chose its cut and starting positions, from which r²SCAN relaxed it. A reconstruction may have been missed, and no other thickness was tried.", "The values leave out spin–orbit coupling."], "structure": {"origin_choice": 2, "cell": {"a": 4.667, "c": 10.771}, "sites": [["Sr", "2c", 0.25, 0.25, 0.2407], ["Pd", "2a", 0.75, 0.25, 0], ["Pd", "2c", 0.25, 0.25, 0.6279], ["Sb", "2b", 0.75, 0.25, 0.5], ["Sb", "2c", 0.25, 0.25, 0.8735]], "relaxed_in": "r²SCAN", "starting_structure": "a calculated one from the Materials Project", "slab": {"atoms": 30, "thickness_A": 12.8, "surface_cell": {"a": 4.67, "b": 11.74, "gamma": 90.0}}}, "values": {"surface_energy_J_per_m2": 0.74, "work_function_eV": 3.27, "tensile_surface_stress_averaged_over_directions_N_per_m": 0.8, "outer_atoms_move_out_from_slab_middle_A": {"Sr": -0.41}}, "ground_state": {"method": "r²SCAN", "program": "dft", "energy_above_hull_meV_per_atom": 0, "magnetic_order": "none"}, "notes_on_the_results": {"notes": ["Another cut of this face gives 0.8 J/m², as the mean of its two sides.", "Another cut of this face gives 0.75 J/m²."]}, "run_times": {"this_property": ["The learned potential PET-OMat, first guess at the structure, which DFT may not use (10 atoms): 8 s on 4 vCPUs (Intel Xeon).", "The learned potential PET-OMat, screening and relaxations of candidate slabs, 4 runs (at most 112 atoms): from 31 s (1 face) to 4.1 min (13 faces) on 16 vCPUs, summing to 6.2 min.", "r²SCAN relaxation in a fixed cell, 6 runs (cell with vacuum): from 12 s (10 atoms, 64 k-points, 4 steps) to 3.9 min (30 atoms, 32 k-points, 5 steps) on 16 vCPUs, summing to 10 min.", "r²SCAN single point, 10 runs: from 17 s (10 atoms, 1,008 k-points) to 2.3 min (60 atoms, 30 k-points, cell with vacuum) on 16 vCPUs, summing to 9.3 min.", "r²SCAN single point (10 atoms, 144 k-points, cell with vacuum): 33 s on 4 vCPUs (AMD EPYC).", "Together these used 6.9 vCPU-hours.", "These runs were for 6 cuts of its faces together."]}}